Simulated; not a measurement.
{"formula": "LiSr3FeO6", "space_group": "R-3c", "property": "refractive index and optical absorption", "method": {"name": "r²SCAN+U by independent particles, moved to HSE06's gap, without excitons, local fields, phonons or spin–orbit coupling", "program": "dft", "known_error": "We have no test on magnets, and in our tests on 54 other crystals with direct gaps over 1.2 eV, it missed the refractive index measured below the gap by 3% on average."}, "notes": ["In a magnet one shift for all transitions is crude, and those within an ion's own shell, which colour many such crystals, are missing.", "The onsets share the error of HSE06's gap. In our tests on 44 magnetic insulators of 3d metals, HSE06 missed the measured gap, mostly an edge of absorption, by 0.7 eV on average, and was usually too wide.", "Coordinates of k are in the reciprocal axes of the conventional cell.", "The remaining notes are on the crystal's structure and ground state.", "In our tests on oxides, the gap in r²SCAN with a U missed measured ones by 0.5 eV on average, and was about as often too wide as too narrow.", "r²SCAN+U can choose the wrong magnetic order, or give one to a crystal that really has none."], "structure": {"cell": {"a": 9.501, "c": 10.916}, "sites": [["Li", "6a", 0, 0, 0.25], ["Sr", "18e", 0.3598, 0, 0.25], ["Fe", "6b", 0, 0, 0], ["O", "36f", 0.0194, 0.1684, 0.3974]], "relaxed_in": "r²SCAN+U (U = 2.5 eV on Fe)", "starting_structure": "a guess, made by putting other elements into another crystal's structure, and relaxing or resizing it with learned potentials"}, "values": {"refractive_index_at_long_wavelengths": 2.2, "electronic_permittivity": 4.84, "refractive_index_at_589_nm": 2.38, "refractive_index_at_589_nm_by_polarisation": {"across c": 2.37, "along c": 2.41}, "birefringence_at_long_wavelengths": 0.029, "birefringence_at_589_nm": 0.047, "abbe_number": 6.7, "onset_of_direct_absorption_at_1_per_μm_eV": 2.89, "onset_above_band_gap_eV": 0.16, "onset_of_direct_absorption_at_10_per_μm_eV": 3.03, "direct_absorption_at_589_nm_per_μm": 0, "efficiency_of_an_ideal_solar_cell_0.5_μm_thick_by_direct_absorption_percent": 5.8}, "ground_state": {"method": "r²SCAN+U", "program": "dft", "energy_above_hull_meV_per_atom": 0, "magnetic_order": "antiferromagnetic"}, "notes_on_the_results": {"notes": ["Every transition is moved up by 1.12 eV, which makes the least direct gap 2.81 eV, as in HSE06. The band gap in HSE06 is 2.73 eV, and without phonons nothing is absorbed between the two.", "The transition across r²SCAN+U's least direct gap, at the zone-boundary point k = (0.5, 0.5, 0), is forbidden or nearly so: its Kane energy 2|p|²/m is under 0.01 eV. No transition at that point up to 3.0 eV higher has a mean Kane energy of 1 eV.", "The polarisations' onsets lie close together: their spread, from where one reaches 1 per μm to where all do, is 0.05 eV.", "Up to 10 eV, the mean ε₂, smoothed by 0.1 eV, has peaks of 6.7 at 3.6 eV, 6.0 at 5.4 eV and 4.9 at 7.4 eV.", "Sunlight (AM1.5G) offers 3.7 mA/cm² above the band gap of 2.73 eV, of which a film 500 nm thick on a mirror, with no reflection at its front, absorbs 2.6 by direct transitions. With only the radiative loss of a perfect absorber with that gap, a film's efficiency would be 5.8%."]}, "run_times": {"this_property": ["HSE06 single point (22 atoms, 32 k-points, spin-polarised): 28 s on 16 vCPUs (AMD EPYC).", "r²SCAN+U single point with independent-particle optics (22 atoms, 128 k-points, 188 bands, k·p interpolation between the k-points, spin-polarised): 50 s on 16 vCPUs (AMD EPYC).", "r²SCAN+U single point with independent-particle optics (22 atoms, 128 k-points, 1 k-point for the optics, 71 empty bands, spin-polarised): 28 s on 16 vCPUs (AMD EPYC).", "Together these used 28 vCPU-minutes."]}}